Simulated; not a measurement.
{"formula": "C18H14N4O2", "space_group": "P-1", "property": "Bader charges", "method": {"name": "r²SCAN+rVV10, with Bader's analysis of the density", "program": "our DFT code", "known_error": "In our tests on over 100 crystals, our DFT code's and VASP's mean charges of an element differed by 0.01 e in the median, and by about 0.3 e at most, in perchlorates, where our DFT code's match a calculation with all the electrons."}, "notes": ["Sites are numbered by element in the order of the structure's list, and are given only where an element's atoms differ by 0.05 e or more.", "A Bader charge is not an oxidation state: in a salt it's usually smaller, and in an alloy it also counts how the atoms share the space.", "Our own script averages the atoms' charges, and gives any maximum of the density on a bond between two like atoms of a non-metal or metalloid to those atoms.", "The remaining notes are on the crystal's structure and ground state.", "In a crystal of molecules, the gap in r²SCAN+rVV10 was typically 35 to 45% narrower than by G₀W₀ in our tests."], "values": {"mean_charges_e": {"C": 0.32, "H": 0.15, "O": -1.24, "N": -1.31}, "charges_of_unlike_sites_e": {"C1": 0.36, "C2": -0.04, "C3": -0.02, "C4": -0.04, "C5": 0.54, "C6": -0.03, "C7": 1.5, "C8": 0.0, "C9": 0.57, "H1": 0.07, "H2": 0.09, "H3": 0.49, "H4": 0.08, "H5": 0.09, "H6": 0.08, "H7": 0.11}, "mean_basin_volumes_Å3": {"C": 9.4, "H": 5.3, "O": 17.2, "N": 15.5}}, "structure": {"cell": {"a": 5.165, "b": 6.779, "c": 10.759, "alpha": 96.97, "beta": 103.27, "gamma": 107.8}, "sites": [["C", "2i", 0.0214, 0.1526, 0.4226], ["C", "2i", 0.0571, 0.6817, 0.2342], ["C", "2i", 0.0654, 0.8403, 0.1635], ["C", "2i", 0.2121, 0.551, 0.2141], ["C", "2i", 0.2279, 0.8633, 0.0761], ["C", "2i", 0.2418, 0.9941, 0.5851], ["C", "2i", 0.2455, 0.3891, 0.2918], ["C", "2i", 0.2643, 0.1455, 0.5086], ["C", "2i", 0.3598, 0.5814, 0.1203], ["H", "2i", 0.0491, 0.0532, 0.8226], ["H", "2i", 0.0614, 0.3345, 0.694], ["H", "2i", 0.1538, 0.6661, 0.6868], ["H", "2i", 0.2516, 0.9932, 0.0246], ["H", "2i", 0.4305, 0.988, 0.6514], ["H", "2i", 0.4698, 0.2568, 0.5151], ["H", "2i", 0.4735, 0.4759, 0.1002], ["O", "2i", 0.4595, 0.339, 0.308], ["N", "2i", 0.0297, 0.304, 0.3434], ["N", "2i", 0.3692, 0.7338, 0.0524]], "relaxed_in": "r²SCAN+rVV10", "starting_structure": "a measured one from the Crystallography Open Database"}, "ground_state": {"method": "r²SCAN+rVV10", "program": "our DFT code", "energy_above_hull_meV_per_atom": 203, "magnetic_order": "none"}, "notes_on_the_results": {"notes": ["The remaining notes are on the crystal's structure and ground state.", "Its volume ends 7% smaller than in the measured structure from which it began. The calculation leaves out thermal and zero-point expansion."]}, "run_times": {"this_property": ["Our DFT code, r²SCAN+rVV10 single point with Bader charges (38 atoms, 126 k-points): 13 s on 16 vCPUs (AMD EPYC)."]}}